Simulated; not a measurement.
{"title": "Diffusion of Ta through WC, by W vacancies", "series": ["Guests in WC, on the W site", "Ta in conducting carbides, on a metal's site"], "method": "Plane-wave PAW DFT in our DFT code, in a neutral periodic cell of the ideal crystal, of fixed size, at 0 K, with no zero-point energy or spin–orbit coupling. The learned potential PET-OMat-S 1.0 proposed starting structures, and gives none of the values. r²SCAN relaxed them with quicker settings: a 2×2×2 k-mesh, a smearing of 0.2 eV, coarser grids, larger cores for a host's late metals, and plane waves that fade out around 390 eV. r²SCAN's energies are single points at those structures, on a 6×6×6 mesh (interpolated from a coarser one) with that cutoff at 390 eV and a search for lower electronic and magnetic states, and are extrapolated from a smearing of 0.1 eV to none. PBEsol, RPBE and optB86b-vdW gave single points on the coarse mesh, with spin only where r²SCAN has moments and with those structures stretched to each one's own lattice, and take r²SCAN's correction for the mesh. Tantalum has 13 valence electrons.", "search": "The potential found 28 forms and tried 141 paths between them. r²SCAN then made 19 relaxations, screened the saddles that could matter by single points, and made 9 climbing-image elastic bands, from bent starts. No saddle's vibrations were calculated. The search allows one vacancy, within 5.2 Å of the guest, and at most one host atom on a wrong site, so it leaves out clusters of vacancies. This is diffusion through the perfect lattice, while in a real film grain boundaries are often much faster.", "definitions": "The migration barrier is the highest saddle of the lowest path found on which the guest can travel without end, over the defect's lowest form. The pair has to travel as a whole, so the vacancy must also get round the guest, or leave it and come back. A binding energy is positive where the two attract. The activation energies are the highest saddle over the lone guest on its site, with and without the cost of making the vacancy, and hold at low temperature while few guests are paired. But where a vacancy costs less than the binding energy, most guests on these sites are paired in equilibrium, so the one with equilibrium vacancies counts from the pair, and equals the migration barrier. Clusters aren't allowed for. A guest that prefers another sort of site has to pay that difference too. A removed host atom goes to a reservoir at either of two limits. Each is where the host meets that pure element (body-centred cubic W; diamond) or, if that comes first, where the other element's vacancies cost nothing. Each method has its own limits, which are named as in r²SCAN. These are outer bounds, which ignore antisites, the host's other compounds and any that the guest would form. A relaxation volume is by how much the defect would swell the crystal at a fixed shape (which the bulk modulus also assumes), and directions are on the conventional cell's three axes.", "known_errors": "Against measurements, the main method's activation energies with equilibrium vacancies, taken at a pure element's chemical potential or midway between the two and not at these records' narrower limits, were 51% off on average (2.25 eV, and at worst 101% too high, for Mo in MoSi₂) for 10 cases in TiC, ZrC, NbC, NiAl, MoSi₂, TiSi₂, CoSi₂ and TiN, and 9 were too high. That misses our mark for the values. The other functionals erred alike. The cell's size and the search's limits explain a part. The rest, which wasn't tested, is probably that real samples are off stoichiometry, and diffuse by clusters of defects or along boundaries. So diffusion in a real film may be many decades faster. The barrier wasn't checked apart from the other terms. In tests, a final mesh 1.6 times as dense moved 9 barriers by 0.01 eV on average (0.4% of their size, and 0.03 eV at most), and 21 vacancies' formation energies by 0.03 eV on average (1.4% of their size, and 0.13 eV at most). Cells of twice the size moved 14 barriers by 0.09 eV on average (3.0% of their size, and 0.39 eV at most), and 12 vacancies' formation energies by 0.07 eV on average (2.3% of their size, and 0.29 eV at most). VASP in our DFT code's place moved 7 barriers by 0.01 eV on average (0.3% of their size, and 0.02 eV at most), and 4 vacancies' formation energies by 0.01 eV on average (0.3% of their size, and 0.02 eV at most). The search can miss a lower path or form. Of 53 routes that a test searched again, twice as hard and with other potentials, 4 ended with a saddle or a resting form over 0.1 eV lower, and 2 with one that much higher, by up to 23% of the barrier. Binding energies are less sure in proportion. The denser mesh moved 7 of them by 0.03 eV on average (9% of their size, and 0.06 eV at most), and the larger cells moved 10 by 0.04 eV (10%, and 0.14 eV at most).", "host": {"name": "WC", "structure": "WC type", "space_group": "P-6m2 (187)", "r²SCAN lattice constants, Å": [2.913, 2.913, 2.836], "r²SCAN bulk modulus, GPa": 404, "supercell": "128 sites, at least 11.34 Å from their images", "formation energy, eV per atom": {"r²SCAN": -0.23, "PBEsol": -0.25, "RPBE": -0.2, "optB86b-vdW": -0.25}, "r²SCAN mean Bader charges, e": {"W": 1.49, "C": -1.49}, "r²SCAN chemical potentials, in eV from the pure elements'": {"W-rich": {"W": 0.0, "C": -0.46}, "C-rich": {"W": -0.46, "C": 0.0}}}, "values": {"migration barrier, eV": {"r²SCAN": 3.98, "PBEsol": 4.06, "RPBE": 3.85, "optB86b-vdW": 3.96}, "vacancy's formation energy, eV": {"against pure W": {"r²SCAN": 6.5, "PBEsol": 6.75, "RPBE": 6.06, "optB86b-vdW": 6.54}, "W-rich": {"r²SCAN": 6.5, "PBEsol": 6.75, "RPBE": 6.06, "optB86b-vdW": 6.54}, "C-rich": {"r²SCAN": 6.04, "PBEsol": 6.26, "RPBE": 5.66, "optB86b-vdW": 6.05}}, "activation energy with equilibrium vacancies, eV": {"W-rich": {"r²SCAN": 10.18, "PBEsol": 10.55, "RPBE": 9.64, "optB86b-vdW": 10.25}, "C-rich": {"r²SCAN": 9.72, "PBEsol": 10.06, "RPBE": 9.23, "optB86b-vdW": 9.76}}, "binding energy of the lowest pair, eV": {"r²SCAN": 0.3, "PBEsol": 0.26, "RPBE": 0.27, "optB86b-vdW": 0.25}, "activation energy at a fixed concentration of vacancies, eV": {"r²SCAN": 3.68, "PBEsol": 3.8, "RPBE": 3.58, "optB86b-vdW": 3.71}, "r²SCAN binding energy of a pair 5.05 Å apart, partly with the quicker settings, eV": 0.12, "the path's highest hop that moves the guest": {"in which": "the guest moves 2.81 Å", "its top over the lowest pair, eV": {"r²SCAN": 3.17, "PBEsol": 3.23, "RPBE": 3.08, "optB86b-vdW": 3.18}}, "directions": "That barrier is for travel within the (0 0 1) plane or any equivalent. A vacancy that goes further than 5.2 Å from the guest wasn't tried, and might open more directions at that barrier.", "migration barrier in all three dimensions (an upper bound), eV": {"r²SCAN": 4.09, "PBEsol": 4.13, "RPBE": 3.93, "optB86b-vdW": 4.04}, "agreement": "r²SCAN, PBEsol, RPBE and optB86b-vdW put the migration barrier from 3.85 to 4.06 eV, a spread of 5% of r²SCAN's value."}, "rates": {"about": "Each is log₁₀ of a rate in s⁻¹, as ν exp(−E/kT) with that functional's energy. ν is 3.6 THz, the frequency in a sine-shaped well of the limiting hop's r²SCAN height, length and mass. That leaves out the entropy and the number of equivalent hops, which can add two or more decades, and an error of 0.1 eV is 0.75 decades at 400 °C.", "one pair's passages over the highest saddle": {"100 °C": {"r²SCAN": -41.2, "PBEsol": -42.3, "RPBE": -39.4, "optB86b-vdW": -41.0}, "400 °C": {"r²SCAN": -17.2, "PBEsol": -17.9, "RPBE": -16.2, "optB86b-vdW": -17.1}, "800 °C": {"r²SCAN": -6.1, "PBEsol": -6.5, "RPBE": -5.5, "optB86b-vdW": -6.1}}}, "the lowest form, in r²SCAN": {"form": "The guest is on a site of W, 0.06 Å from its centre. Empty site: W (2.9 Å from the guest).", "guest's nearest atoms' distances, Å": {"C": [2.19, 2.19, 2.24, 2.24, 2.24, 2.24], "W": [2.84, 2.84, 2.84]}, "guest's Bader charge, e": 1.89, "guest's Bader volume, Å³": 10.8, "guest's moment, μB": 0.0, "relaxation volume, Å³": -0.4, "atoms around the guest (x y z from it, Å)": "C 1.34 -0.89 1.49; C 1.34 -0.89 -1.49; C -1.51 -0.81 1.43; C -1.51 -0.81 -1.43; C -0.04 1.73 1.43; C -0.04 1.73 -1.43; W -0.05 0.02 2.84; W -0.05 0.02 -2.84; W 1.40 -2.47 0.00; W -1.50 -2.50 0.00; W 1.44 2.57 0.00; W -1.51 2.55 0.00; W -2.97 0.03 0.00"}, "the highest saddle, in r²SCAN": {"on a hop in which": "an atom of W moves 2.85 Å", "that atom's nearest atoms' distances, Å": {"C": [1.96, 1.96, 2.45, 2.45, 2.46, 2.47], "W": [2.47]}, "guest's nearest atoms' distances, Å": {"C": [2.19, 2.19, 2.24, 2.24, 2.25, 2.25], "W": [2.84, 2.84, 2.85]}, "guest's Bader charge, e": 1.9, "guest's Bader volume, Å³": 10.8, "guest's moment, μB": 0.0, "relaxation volume, Å³": 2.3, "atoms around the guest (x y z from it, Å)": "C 1.32 -0.90 -1.50; C 1.32 -0.90 1.50; C -1.50 -0.83 1.44; C -1.50 -0.83 -1.44; C -0.07 1.73 1.43; C -0.07 1.73 -1.43; W -0.06 0.01 2.84; W -0.06 0.01 -2.84; W 1.39 -2.49 0.00; W -2.92 0.02 0.00; W -1.50 -2.51 0.00; W 1.37 2.59 0.00; W -1.53 2.55 0.00"}, "path": {"about": "Energies here are r²SCAN's with the quicker settings, over form A, which is the lowest with the final ones. These hops can be repeated without end, and each round advances the guest by 2.52 Å along [1 -1 0] on average.", "forms": {"A": {"energy, eV": 0.0, "form": "The guest is on a site of W, 0.06 Å from its centre. Empty site: W (2.9 Å from the guest)."}, "B": {"energy, eV": 0.18, "form": "The guest is on a site of W, 0.01 Å from its centre. Empty site: W (5.0 Å from the guest)."}}, "hops": [{"from": "A", "to": "B", "in which": "an atom of W moves 2.85 Å", "top, eV": 3.96}, {"from": "B", "to": "A", "in which": "an atom of W moves 2.85 Å", "top, eV": 3.96}, {"from": "A", "to": "A", "in which": "an atom of W moves 2.87 Å", "top, eV": 3.87}, {"from": "A", "to": "A", "in which": "the guest moves 2.81 Å", "top, eV": 3.14}]}, "run_times": ["r²SCAN relaxation of the perfect supercell, in our DFT code (128 atoms): 47 s on 16 vCPUs (AMD EPYC).", "r²SCAN single points at the full cutoff, on the fine mesh with a search for lower electronic states, and on the coarse mesh, in our DFT code, 8 runs (127 to 128 atoms): 427 to 1,035 s each on 16 vCPUs (AMD EPYC, Intel Xeon).", "single points in PBEsol, RPBE, optB86b-vdW, in our DFT code, 4 runs (127 to 128 atoms): 96 to 709 s each on 8 vCPUs (AMD EPYC).", "relaxations of a reference crystal or molecule in each functional, in our DFT code, 8 runs (1 to 8 atoms): 4 to 17 s each on 8 vCPUs (AMD EPYC).", "a search for forms and paths with the learned potential PET-OMat-S 1.0, which only proposes structures (127 atoms): 1,178 s on 8 vCPUs (AMD EPYC).", "a stretch of the search for the lowest path, which is many r²SCAN relaxations and elastic bands, in our DFT code, 2 runs (127 atoms): 2,080 to 2,926 s each on 16 vCPUs (Intel Xeon).", "a search for single sites' forms with the learned potential PET-OMat-S 1.0, which only proposes structures, 2 runs (127 to 128 atoms): 33 to 351 s each on 4 vCPUs (AMD EPYC).", "r²SCAN relaxations of one site, in our DFT code, 2 runs (127 to 128 atoms): 47 to 160 s each on 8 vCPUs (AMD EPYC)."]}